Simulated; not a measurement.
{"formula": "TaNb2Sb", "space_group": "Ama2", "property": "relaxed structure and formation energy", "method": {"name": "r²SCAN", "program": "dft", "known_error": "On compounds other than oxides and halides in our tests, it missed measured formation enthalpies by 0.06 eV per atom and volumes by 1.6% on average. Its competing phases and elements may have used any of our builds. Put on one zero, their energies agreed within 0.13 meV per atom in nine of ten, but about one magnetic run in fifty ended in another state."}, "notes": ["A learned potential took the relaxation's first steps, and DFT finished it. No distortion of lower symmetry was looked for, except any that an order of spins or orbitals brings, so the crystal may be unstable against one.", "The values with spin–orbit coupling rest on a further run, with no atom moved. All the others leave it out.", "The hull is built from a list of measured and predicted phases of these elements, in the same method. Most of those were relaxed by a learned potential and then loosely by DFT, which in a few left the potential's cell as it was.", "In our tests the cohesive energies of 22 transition metals missed by 0.4 eV per atom on average, and a compound carries its elements' errors in proportion.", "The states at the Fermi level are averaged over about 0.1 eV.", "A label such as Nb1 counts that element's sites, in the structure's order.", "The formation energy is relative to bcc Ta, bcc Nb and rhombohedral Sb.", "Our list of phases has no other structure of this formula, so none was compared."], "structure": {"cell": {"a": 5.267, "b": 7.469, "c": 7.47}, "sites": [["Ta", "4b", 0.25, 0.1241, 0], ["Nb", "4a", 0, 0, 0.3732], ["Nb", "4b", 0.25, 0.3745, 0.2504], ["Sb", "4b", 0.25, 0.2492, 0.6246]], "relaxed_in": "r²SCAN", "before_relaxation": {"source": "a calculated one from the Open Quantum Materials Database", "space_group": "Ama2", "cell": {"a": 5.298, "b": 7.502, "c": 7.504}, "sites": [["Ta", "4b", 0.25, 0.1245, 0], ["Nb", "4a", 0, 0, 0.3744], ["Nb", "4b", 0.25, 0.3749, 0.2504], ["Sb", "4b", 0.25, 0.2499, 0.625]]}}, "values": {"formation_energy_eV_per_atom": -0.296, "energy_above_hull_meV_per_atom": 1, "cohesive_energy_eV_per_atom": 6.14, "band_gap_eV": 0.0, "states_at_fermi_level_per_eV_per_atom": 0.31, "unenhanced_sommerfeld_coefficient_mJ_per_K2_per_mol_of_atoms": 0.74, "density_g_per_cm3": 11.04, "volume_Å3_per_atom": 18.37, "magnetic_order": "none", "formation_energy_with_spin_orbit_eV_per_atom": -0.296, "band_gap_with_spin_orbit_eV": 0.0, "states_at_fermi_level_with_spin_orbit_per_eV_per_atom": 0.3, "dimensions_of_bonding": 3, "is_polar": true, "nearest_neighbours_Å": {"Nb–Nb": 2.63, "Ta–Nb": 2.64, "Nb–Sb": 2.94}, "neighbours": {"Ta": "8 Nb (2 at 2.64 and 6 at 3.22 to 3.24 Å), 4 Sb (3 at 2.95 and 1 at 2.96 Å) and 2 Ta at 3.22 Å", "Nb1": "6 Nb (2 at 2.63, 2 at 3.22 and 2 at 3.25 Å), 4 Sb at 2.95 Å and 4 Ta (2 at 3.22 and 2 at 3.24 Å)", "Nb2": "4 Ta (2 at 2.64 and 2 at 3.23 Å), 4 Sb (2 at 2.94 and 2 at 2.95 Å) and 6 Nb (2 at 3.22, 2 at 3.23 and 2 at 3.25 Å)", "Sb": "8 Nb (2 at 2.94 and 6 at 2.95 Å) and 4 Ta (3 at 2.95 and 1 at 2.96 Å) [icosahedron]"}, "lowest_mixture_of_other_formulas": [{"formula": "Nb3Sb", "space_group": "Pm-3n", "share_of_atoms": 0.667, "formation_energy_eV_per_atom": -0.364, "structure_is_from": "the Materials Project"}, {"formula": "Ta3Sb", "space_group": "Pm-3n", "share_of_atoms": 0.333, "formation_energy_eV_per_atom": -0.164, "structure_is_from": "the Materials Project"}], "energy_above_that_mixture_meV_per_atom": 1}, "notes_on_the_results": {"notes": ["The relaxed crystal is itself among the listed phases, one from OQMD.", "No lower state came from starting with parallel spins."]}, "run_times": {"relaxation_and_ground_state": ["The learned potential PET-MAD, first guess at the structure, which DFT may not use (8 atoms): 13 s on 4 vCPUs (AMD EPYC).", "r²SCAN single point, 5 runs (8 atoms): from 12 s (240 k-points, light settings) to 26 s (600 k-points) on 4 vCPUs (AMD EPYC), summing to 96 s.", "r²SCAN relaxation (8 atoms, 250 k-points, 4 steps): 13 s on 16 vCPUs (AMD EPYC).", "r²SCAN single point with band energies (8 atoms, 288 k-points, bands at 263 k-points): 17 s on 16 vCPUs (AMD EPYC).", "r²SCAN single point with density of states (8 atoms, 128 k-points, 1,024-point k-mesh for the density of states): 31 s on 4 vCPUs (AMD EPYC).", "r²SCAN+SOC single point with density of states (8 atoms, 128 k-points, 1,024-point k-mesh for the density of states): 31 s on 16 vCPUs (AMD EPYC).", "Together these used 26 vCPU-minutes."]}}